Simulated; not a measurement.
{"material": "amorphous SiO₂/largely crystalline HfO₂ with an oxide layer of 50% Ga and 50% V", "family": "dipole layers between amorphous silica and largely crystalline hafnia", "design": {"dopant": "V", "codopant": "Ga", "share": 50}, "added_cations_1e14_per_cm2": {"Ga": 3.63, "V": 3.63}, "method": "Learned potentials made this structure. NEP89 quenched the two films, and PET-MAD relaxed them, and then, with every mass set to 25 u, melted the middle of the stack at 5000 K, held it at 3200 K for 4.5 ps, cooled it to 1400 K in 9 ps and then to 100 K, and relaxed it. r²SCAN at 500 eV (PAW, Γ point, dipole correction) then relaxed it for up to 12 steps, towards 0.12 eV/Å. Atoms tagged 0 stayed where the potentials put them, and those tagged 2 moved as one body. The undoped stacks' and crystalline oxides' values were calculated beforehand in the DFT code, with the same PAW files. A threshold shift is the vacuum step of a blank, which is the same stack with a layer of HfO₂, less this stack's.", "check_against_measurements": "This method missed its check: for six elements, differences between mean shifts were 0.32 V off, where 0.25 was allowed and predicting no change gives 0.44. That supports a large change's direction, and not its size. The other quantities are unchecked. No measured shift was compared for Ga. No measured shift was compared for V.", "limits": "There is no silicon channel, gate metal or fixed charge, and the layer was put at the interface by hand. The potentials have no explicit long-range electrostatics. PET-MAD's energies favour large dipoles more than r²SCAN's do, so it probably exaggerates differences between layers. The slab's free faces can set its gap. The melt's height is fixed by an assumed volume for each oxide, which the added thickness mostly repeats.", "note": "This is one small glass. Its step scatters from glass to glass by 0.6 to 1.2 V, depending on the layer, so only the mean of many is a prediction. A state's shares are as the DFT code divides it among the atoms, and another division would give other shares.", "zero_of_the_shifts": "The blank only adds HfO₂ to HfO₂, which should shift nothing, yet its vacuum step lies 0.26 ± 0.05 V from that of the stack with no layer, for an unknown cause. So the zero of these shifts is unsure by about that much, and those from the blank were mostly more negative than the measured ones. This layer's mean shift is negative from the blank and positive from the stack with no layer, so the calculation doesn't show which way it moves a threshold.", "threshold_shift_of_all_cells_V": {"mean": -0.063, "standard_error": 0.073, "cells": 124, "mean_from_the_stack_with_no_layer": 0.216}, "r2SCAN": {"vacuum_step_hafnia_less_silica_eV": -2.038, "slab_gap_eV": 2.441, "highest_filled_state_shares": {"Si": 0.0, "O": 0.95, "Hf": 0.05, "V": 0.0, "Ga": 0.0}, "lowest_empty_state_shares": {"Si": 0.0, "O": 0.27, "Hf": 0.02, "V": 0.7, "Ga": 0.02}, "threshold_shift_V": -0.364, "largest_force_left_eV_per_angstrom": 0.082, "dopants": {"Ga": {"effective_coordination_number": 4.16, "oxygen_bond_angstrom": 1.857, "share_of_its_oxygens_on_Si": 0.4, "share_of_its_oxygens_on_Hf": 0.4}, "V": {"effective_coordination_number": 3.88, "oxygen_bond_angstrom": 1.713, "share_of_its_oxygens_on_Si": 0.12, "share_of_its_oxygens_on_Hf": 0.69}}, "Si_O_Si_bridges": 44, "oxygens_on_one_Si": 8, "O_O_bonds": 0}, "structure_from_the_learned_potentials": {"cell_angstrom": [10.5, 10.5, 29.0], "elements": "Si O O O O O Si Si Si O O Si O O O O Si O Si O O Si Si O O O Si O O Si O O Si Si O Si O Si O O Si Si Si O O O O O Si O O O O O O O O O Si O O O Si O Si O Si O O O Si O Hf Hf Hf O O O O O O O O O O O O Hf Hf Hf O O Hf Hf Hf O Hf Hf O Hf Hf O O O O O Hf O O O Hf Hf O Hf O O O Hf O Hf O O O O O O O O Hf O O O O O O Hf Hf Hf O Hf O O O O V O O O V O O O Ga O Ga O O O O O O O Ga V Ga O O V", "tags": "111000101110100101011000000101000111100011001001010100101011011010010101222211222112211111121122212121211122111121112212211112222212212122211122111111111111111111111111", "positions_angstrom": [[9.724, 6.496, 10.836], [9.047, 5.557, 9.693], [0.568, 5.64, 11.249], [1.648, 9.165, 5.447], [3.771, 7.743, 5.069], [7.476, 1.032, 5.71], [3.062, 2.444, 11.962], [8.667, 5.42, 8.124], [7.232, 7.092, 12.657], [3.705, 2.383, 10.509], [6.164, 1.398, 10.197], [5.131, 8.196, 5.856], [10.423, 9.983, 12.37], [7.151, 5.95, 8.004], [3.136, 3.356, 7.013], [3.774, 8.994, 11.934], [9.757, 3.975, 6.101], [8.667, 6.63, 12.047], [4.71, 3.02, 6.985], [3.956, 3.359, 12.904], [1.794, 4.339, 9.209], [0.182, 9.459, 6.063], [2.316, 7.725, 5.766], [6.136, 0.165, 7.733], [9.752, 8.157, 5.726], [8.655, 4.036, 7.29], [6.038, 0.501, 6.173], [1.796, 9.507, 10.411], [9.465, 2.635, 5.296], [1.872, 4.771, 10.778], [4.958, 1.707, 6.047], [1.26, 6.576, 5.346], [10.224, 6.617, 5.911], [3.95, 10.246, 12.935], [3.259, 5.842, 15.922], [5.259, 2.739, 10.111], [2.131, 1.86, 17.581], [5.891, 5.716, 7.015], [1.317, 1.88, 8.314], [0.708, 3.971, 6.818], [5.808, 0.048, 9.347], [3.346, 9.105, 10.388], [0.189, 0.71, 8.473], [9.818, 6.382, 7.482], [8.064, 0.598, 12.114], [0.458, 9.828, 7.639], [9.933, 0.17, 5.348], [6.611, 9.55, 10.392], [9.016, 1.282, 6.064], [1.614, 3.315, 11.711], [6.062, 6.858, 5.841], [10.204, 0.273, 9.939], [9.345, 1.273, 7.684], [4.539, 5.926, 7.906], [3.556, 7.657, 9.716], [2.402, 7.455, 7.376], [10.141, 8.041, 10.478], [9.585, 5.311, 5.173], [9.416, 0.627, 13.028], [2.902, 0.959, 12.564], [4.741, 8.423, 7.427], [7.238, 8.699, 12.79], [0.241, 9.519, 10.842], [5.104, 2.772, 8.529], [6.837, 10.046, 11.967], [5.697, 9.625, 5.35], [1.774, 3.389, 7.883], [9.489, 4.767, 13.682], [5.662, 4.224, 6.415], [5.833, 3.968, 10.912], [3.788, 7.325, 8.183], [4.22, 10.184, 9.543], [4.431, 4.496, 23.491], [7.931, 9.749, 23.509], [6.181, 1.832, 22.394], [7.931, 0.717, 22.116], [6.502, 7.01, 20.218], [4.434, 0.343, 16.985], [6.183, 8.454, 23.878], [4.432, 3.243, 21.906], [7.935, 8.498, 21.924], [9.144, 8.085, 19.367], [5.507, 0.168, 12.749], [6.179, 5.644, 23.923], [6.178, 0.398, 23.93], [4.295, 8.352, 18.612], [6.126, 1.922, 20.23], [2.226, 8.412, 18.684], [5.728, 9.453, 17.499], [7.86, 5.03, 19.991], [1.072, 6.641, 18.169], [4.431, 0.716, 22.109], [5.202, 6.438, 15.728], [1.124, 5.414, 19.824], [4.43, 9.751, 23.506], [0.931, 0.717, 22.11], [0.931, 4.498, 23.496], [4.641, 6.293, 19.392], [4.433, 8.496, 21.922], [1.317, 6.219, 15.938], [7.93, 4.496, 23.494], [9.57, 6.58, 15.844], [2.681, 0.4, 23.927], [3.552, 2.685, 15.414], [1.211, 7.812, 14.452], [3.2, 4.757, 19.56], [2.683, 7.086, 22.403], [9.678, 3.204, 23.869], [9.72, 5.751, 20.502], [0.518, 4.502, 16.458], [7.772, 1.307, 19.214], [9.568, 3.78, 17.49], [9.684, 8.457, 23.879], [0.974, 1.554, 19.272], [8.041, 3.328, 18.918], [9.859, 8.79, 16.987], [7.932, 5.972, 22.111], [9.68, 1.835, 22.398], [1.361, 10.099, 19.047], [9.682, 7.088, 22.404], [2.683, 5.645, 23.924], [0.906, 10.427, 15.523], [6.675, 9.951, 19.433], [2.611, 7.072, 20.214], [1.633, 4.745, 14.16], [2.682, 3.205, 23.862], [0.926, 3.244, 21.912], [9.682, 0.4, 23.931], [2.681, 1.834, 22.392], [7.93, 3.245, 21.909], [4.699, 2.87, 17.852], [9.681, 5.645, 23.924], [0.933, 5.969, 22.11], [7.238, 6.462, 14.273], [0.931, 8.495, 21.922], [9.416, 0.127, 16.356], [0.931, 9.751, 23.505], [6.182, 7.087, 22.402], [6.18, 3.202, 23.863], [4.44, 3.122, 19.827], [4.845, 5.355, 14.02], [2.714, 1.99, 20.246], [4.432, 5.97, 22.105], [2.681, 8.457, 23.876], [3.663, 1.918, 16.901], [3.403, 9.734, 14.378], [5.815, 4.677, 20.014], [3.238, 5.395, 11.242], [1.931, 9.153, 15.166], [7.374, 7.98, 17.46], [9.568, 1.335, 20.171], [10.162, 2.047, 13.185], [4.894, 5.091, 12.044], [5.97, 6.566, 11.886], [7.526, 8.557, 20.095], [7.568, 0.37, 17.32], [8.899, 0.198, 14.514], [5.356, 5.934, 17.619], [8.687, 5.691, 18.186], [2.298, 8.325, 16.651], [0.461, 3.693, 19.053], [9.874, 1.739, 17.511], [3.395, 4.277, 14.46], [8.928, 7.509, 17.743], [0.436, 3.66, 13.285], [8.137, 4.249, 15.942], [5.337, 8.35, 15.896], [8.624, 5.488, 14.909]]}, "structure_after_r2SCAN": {"cell_angstrom": [10.5, 10.5, 29.0], "elements": "Si O O O O O Si Si Si O O Si O O O O Si O Si O O Si Si O O O Si O O Si O O Si Si O Si O Si O O Si Si Si O O O O O Si O O O O O O O O O Si O O O Si O Si O Si O O O Si O Hf Hf Hf O O O O O O O O O O O O Hf Hf Hf O O Hf Hf Hf O Hf Hf O Hf Hf O O O O O Hf O O O Hf Hf O Hf O O O Hf O Hf O O O O O O O O Hf O O O O O O Hf Hf Hf O Hf O O O O V O O O V O O O Ga O Ga O O O O O O O Ga V Ga O O V", "tags": "111000101110100101011000000101000111100011001001010100101011011010010101222211222112211111121122212121211122111121112212211112222212212122211122111111111111111111111111", "positions_angstrom": [[9.804, 6.402, 10.824], [9.074, 5.498, 9.691], [0.643, 5.546, 11.239], [1.648, 9.165, 5.447], [3.771, 7.743, 5.069], [7.476, 1.032, 5.71], [3.121, 2.246, 11.938], [8.667, 5.42, 8.124], [7.358, 6.921, 12.716], [3.759, 2.22, 10.49], [6.236, 1.33, 10.164], [5.131, 8.196, 5.856], [10.507, 9.788, 12.342], [7.151, 5.95, 8.004], [3.136, 3.356, 7.013], [3.814, 8.827, 11.956], [9.757, 3.975, 6.101], [8.791, 6.511, 12.08], [4.71, 3.02, 6.985], [4.033, 3.11, 12.897], [1.86, 4.294, 9.232], [0.182, 9.459, 6.063], [2.316, 7.725, 5.766], [6.136, 0.165, 7.733], [9.752, 8.157, 5.726], [8.655, 4.036, 7.29], [6.038, 0.501, 6.173], [1.864, 9.448, 10.391], [9.465, 2.635, 5.296], [1.942, 4.664, 10.81], [4.958, 1.707, 6.047], [1.26, 6.576, 5.346], [10.224, 6.617, 5.911], [4.046, 10.079, 12.942], [3.521, 5.433, 16.0], [5.3, 2.642, 10.092], [2.52, 1.428, 17.597], [5.891, 5.716, 7.015], [1.317, 1.88, 8.314], [0.708, 3.971, 6.818], [5.887, -0.034, 9.353], [3.4, 9.004, 10.414], [0.189, 0.71, 8.473], [9.818, 6.382, 7.482], [8.153, 0.44, 12.202], [0.458, 9.828, 7.639], [9.933, 0.17, 5.348], [6.729, 9.471, 10.39], [9.016, 1.282, 6.064], [1.683, 3.158, 11.7], [6.062, 6.858, 5.841], [10.255, 0.21, 9.944], [9.345, 1.273, 7.684], [4.539, 5.926, 7.906], [3.57, 7.562, 9.731], [2.402, 7.455, 7.376], [10.207, 7.94, 10.427], [9.585, 5.311, 5.173], [9.532, 0.394, 13.073], [2.965, 0.764, 12.566], [4.741, 8.423, 7.427], [7.324, 8.536, 12.826], [0.305, 9.418, 10.789], [5.104, 2.772, 8.529], [6.936, 9.884, 11.989], [5.697, 9.625, 5.35], [1.774, 3.389, 7.883], [9.692, 4.54, 13.608], [5.662, 4.224, 6.415], [5.874, 3.85, 10.921], [3.788, 7.325, 8.183], [4.316, 10.07, 9.607], [4.824, 3.918, 23.525], [8.324, 9.17, 23.544], [6.574, 1.253, 22.429], [8.324, 0.138, 22.151], [6.879, 6.493, 20.25], [4.793, -0.081, 16.976], [6.576, 7.876, 23.913], [4.825, 2.664, 21.941], [8.328, 7.919, 21.958], [9.476, 7.617, 19.377], [5.59, 0.011, 12.726], [6.572, 5.065, 23.958], [6.571, -0.181, 23.965], [4.646, 7.899, 18.672], [6.501, 1.406, 20.267], [2.592, 7.958, 18.743], [6.05, 9.015, 17.554], [8.233, 4.54, 20.009], [1.417, 6.217, 18.199], [4.824, 0.137, 22.143], [5.474, 6.04, 15.758], [1.496, 4.939, 19.808], [4.824, 9.172, 23.54], [1.324, 0.138, 22.144], [1.324, 3.919, 23.531], [4.998, 5.803, 19.426], [4.826, 7.917, 21.957], [1.593, 5.834, 15.97], [8.322, 3.917, 23.529], [9.845, 6.192, 15.834], [3.074, -0.178, 23.961], [3.945, 2.338, 15.441], [1.552, 7.448, 14.497], [3.57, 4.246, 19.583], [3.076, 6.507, 22.438], [10.07, 2.626, 23.904], [10.102, 5.305, 20.509], [0.82, 4.113, 16.514], [8.15, 0.817, 19.265], [9.872, 3.322, 17.472], [10.077, 7.878, 23.914], [1.365, 1.109, 19.286], [8.413, 2.837, 18.952], [10.127, 8.352, 17.0], [8.325, 5.393, 22.145], [10.073, 1.256, 22.433], [1.735, 9.65, 19.076], [10.076, 6.509, 22.439], [3.076, 5.066, 23.958], [1.144, 10.016, 15.553], [7.038, 9.453, 19.495], [2.991, 6.557, 20.246], [1.837, 4.417, 14.234], [3.075, 2.626, 23.896], [1.319, 2.665, 21.947], [10.075, -0.179, 23.965], [3.074, 1.255, 22.427], [8.324, 2.666, 21.944], [5.093, 2.392, 17.89], [10.074, 5.066, 23.959], [1.326, 5.39, 22.145], [7.44, 6.208, 14.318], [1.324, 7.916, 21.957], [9.685, -0.302, 16.363], [1.324, 9.172, 23.54], [6.575, 6.508, 22.437], [6.573, 2.624, 23.898], [4.817, 2.622, 19.867], [5.03, 5.047, 14.029], [3.101, 1.472, 20.28], [4.825, 5.391, 22.14], [3.074, 7.878, 23.911], [4.049, 1.5, 16.897], [3.627, 9.537, 14.418], [6.187, 4.177, 20.038], [3.299, 5.257, 11.333], [2.238, 8.798, 15.225], [7.667, 7.503, 17.505], [9.962, 0.839, 20.196], [10.305, 1.794, 13.282], [4.976, 4.946, 12.072], [6.065, 6.416, 11.987], [7.876, 8.055, 20.152], [7.872, -0.078, 17.38], [9.094, -0.124, 14.554], [5.66, 5.47, 17.636], [9.022, 5.224, 18.205], [2.626, 7.988, 16.711], [0.803, 3.23, 19.045], [10.207, 1.285, 17.498], [3.615, 3.927, 14.514], [9.238, 7.056, 17.759], [0.613, 3.386, 13.322], [8.441, 3.899, 15.91], [5.603, 7.939, 15.955], [8.84, 5.177, 14.885]]}, "run_times": ["melt and quench of 2 cells with the learned potential PET-MAD, 64 runs (168 atoms): 2,579 to 6,578 s each on 4 vCPUs (AMD EPYC, Intel Xeon).", "r²SCAN relaxation, 128 runs (168 atoms): 126 to 1,663 s each on 16 vCPUs (AMD EPYC, Intel Xeon).", "HSE06 single point, 4 runs (168 atoms): 616 to 1,709 s each on 16 vCPUs (AMD EPYC, Intel Xeon)."]}